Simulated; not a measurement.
{"material": "amorphous Sr₃₇Al₃₃Si₃₀ oxide", "nominal_atomic_percent": {"Al": 13.39, "O": 59.43, "Si": 12.17, "Sr": 15.01}, "how_its_cells_were_made": "The learned potential PET-MAD-S 1.6 cooled 6 melts of about 100 atoms (starting temperature 3800 to 4300 K) at 84 to 94 K/ps, with its pressure corrected to DFT's, to 45% of their starting temperature, and then to 300 K in a few ps. VASP, in r²SCAN+rVV10 without spin, then relaxed each glass's atoms and volume at 0 K. Springs kept the hot anions from pairing. So fast a quench leaves more disorder than a real glass has, and the composition may really crystallise or unmix.", "cell": "Number 3 of 6. One cell's values scatter about the glass's.", "atoms_in_the_cell": {"Al": 14, "O": 60, "Si": 12, "Sr": 15}, "structure": {"method": "A learned potential's quench, last relaxed in r²SCAN+rVV10 by our DFT code.", "cubic_cell_side_angstrom": 11.24, "positions_angstrom": {"Al": [[9.55, 0.28, 3.03], [6.8, 10.56, 8.96], [9.71, 11.04, 5.93], [3.24, 10.54, 2.44], [7.58, 9.89, 4.49], [6.77, 6.15, 10.46], [9.15, 6.02, 8.58], [10.0, 0.32, 8.77], [2.56, 5.91, 0.66], [0.63, 1.85, 6.79], [8.27, 3.88, 1.05], [6.76, 1.13, 6.43], [9.59, 1.73, 0.34], [0.2, 3.67, 1.71]], "O": [[2.22, 6.04, 5.46], [0.2, 10.49, 8.98], [10.41, 10.72, 4.37], [6.46, 0.87, 8.13], [3.51, 3.17, 1.71], [4.74, 5.56, 5.12], [1.3, 4.8, 0.97], [4.01, 7.47, 6.85], [5.86, 7.19, 3.01], [4.69, 3.58, 8.69], [11.15, 8.89, 0.41], [5.47, 6.03, 9.22], [3.62, 2.72, 4.66], [0.54, 2.15, 5.07], [5.54, 1.58, 3.27], [2.23, 2.19, 10.7], [10.78, 6.14, 9.1], [3.19, 0.55, 1.21], [1.68, 9.29, 6.96], [8.21, 4.63, 2.57], [3.63, 6.21, 2.03], [10.07, 3.47, 0.67], [2.79, 5.47, 8.84], [7.45, 4.66, 10.96], [4.65, 9.48, 2.27], [8.01, 10.64, 2.99], [9.95, 9.57, 6.85], [10.8, 7.39, 5.56], [5.92, 9.3, 4.62], [8.41, 8.41, 5.02], [5.15, 0.9, 5.79], [3.69, 8.02, 4.34], [9.48, 1.95, 3.67], [1.08, 3.29, 7.58], [2.14, 7.54, 0.27], [7.39, 2.77, 6.29], [5.35, 2.52, 11.21], [10.26, 1.0, 7.13], [10.11, 0.45, 1.37], [8.57, 10.65, 9.2], [11.12, 4.08, 3.39], [8.08, 6.91, 9.68], [6.02, 9.26, 8.07], [8.9, 7.25, 7.35], [5.8, 10.68, 10.41], [2.83, 10.27, 9.15], [8.59, 4.45, 7.96], [1.82, 9.57, 2.06], [1.83, 0.64, 7.33], [1.13, 2.17, 1.85], [3.4, 0.02, 4.03], [0.54, 7.33, 2.56], [9.79, 3.77, 5.61], [7.94, 2.16, 0.57], [5.77, 6.98, 0.43], [7.71, 5.3, 5.58], [10.24, 1.57, 9.96], [5.6, 4.68, 1.77], [3.93, 4.84, 11.02], [7.91, 11.17, 5.73]], "Si": [[8.38, 4.09, 6.37], [4.4, 1.33, 4.37], [10.52, 2.91, 4.42], [4.22, 4.98, 9.33], [5.03, 8.52, 3.52], [5.23, 6.31, 1.79], [2.52, 2.04, 1.03], [9.54, 8.16, 6.18], [4.72, 3.7, 0.78], [1.04, 8.24, 1.34], [3.69, 6.73, 5.47], [1.6, 10.44, 8.08]], "Sr": [[6.36, 3.92, 4.05], [9.83, 8.57, 9.75], [1.25, 6.88, 7.51], [4.11, 1.15, 9.49], [1.01, 8.97, 4.47], [3.22, 3.81, 6.73], [6.37, 0.4, 1.35], [7.13, 2.87, 9.38], [0.54, 3.92, 9.72], [0.86, 11.06, 0.09], [9.6, 6.17, 3.72], [6.46, 7.09, 6.91], [2.41, 4.51, 3.59], [4.19, 9.9, 6.48], [4.49, 8.66, 10.01]]}}, "density": {"method": "The volume that VASP's r²SCAN+rVV10 gave after the learned potential's quench.", "known_error": "It was 4% from the measured density (root mean square) in 45 oxide glasses and dense films.", "g_per_cm3": 3.49}, "thermal_conductivity": {"method": "Calculated by the harmonic theory of Allen and Feldman, in r²SCAN+rVV10 without spin, by our plane-wave PAW DFT code. That relaxed the cell's atoms again at its volume, to 0.003 eV/Å, and found its force constants by perturbation theory, at 500 eV and Γ. They were interpolated to 4×4×4 wavevectors, with the long-ranged forces of the Born charges. A mode's diffusivity sums its couplings to the others by the heat flux, and we gave that sum's delta function a Gaussian's standard deviation of 1.2 meV, which is four spacings of the lower half of the modes. The modes have Bose–Einstein statistics, and the structure is frozen at every temperature. Anharmonicity, the long free paths of sound waves, any electrons' heat and a film's interfaces are left out.", "known_error": "It usually reads low, and it failed its check on films. For about 55 bulk oxide glasses at room temperature, it gave a median 0.8 of the measured value, and 0.65 to 1.1 for eight in ten. About a quarter of those were measured as diffusivities, which we multiplied by our own heat capacities. For 19 oxide and nitride films the median was 0.8 too, but that range was 0.5 to 1.6, and it predicted the changes between one laboratory's films no better than assuming none. In–Zn and In–Ga–Zn oxides read 0.45 to 0.75, and no oxide of Hf or Zr could be checked. Other temperatures are nearly unchecked, and the cold values can be much lower still, as Si₃N₄'s was at 100 K.", "at_300_k_w_per_m_k": 0.684, "along_x_y_and_z_at_300_k_w_per_m_k": [0.662, 0.691, 0.7], "by_temperature_w_per_m_k": {"100 K": 0.386, "150 K": 0.509, "200 K": 0.589, "250 K": 0.644, "300 K": 0.684, "400 K": 0.737, "500 K": 0.769, "600 K": 0.789}}, "dielectric_response": {"method": "Perturbation theory in r²SCAN+rVV10 by our DFT code, on a shifted 2×2×2 mesh, with the ions' part from the harmonic modes at Γ. One soft mode can dominate that part in a cell.", "known_error": "These weren't themselves checked against measurements. In 356 oxide cells both constants were a median 2% above those of a method in VASP, whose static constant erred by about 25% against measured oxides. That one was 1.6 to 1.8 times too high for five of nine films with much La or Zr, and only 0.4 to 0.6 of the four highest measured constants, those of Nb₂O₅, SrTa₂O₆, LaLuO₃ and a bismuth borate.", "electronic_dielectric_constant": 2.71, "static_dielectric_constant": 10.3, "mean_born_charges_e": {"Al": 2.58, "O": -1.8, "Si": 2.98, "Sr": 2.43}}, "run_times": ["r²SCAN+rVV10 relaxation, perturbation theory with a field and Allen–Feldman sums in our DFT code (101 atoms): 523 s on 16 vCPUs (AMD EPYC)."]}